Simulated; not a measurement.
{"formula": "UTe2Cl2", "space_group": "C2/m", "property": "band gap", "method": {"name": "HSE06, without phonons or spin–orbit coupling", "program": "dft", "known_error": "We have no test on such magnets, and in our tests on four magnetic dioxides of actinides HSE06 missed the measured gap by 0.3 eV on average."}, "notes": ["Whether the gap is direct is judged in the zone of the magnetic cell, which is twice as large as the crystal's primitive cell and folds its bands.", "Spin–orbit coupling, which is left out, splits a partly filled f shell, and may change this gap markedly.", "The remaining notes are on the crystal's structure and ground state.", "A partly filled 5f shell has several states in r²SCAN, and a calculation can end in one that is up to 0.1 eV per atom above the lowest, with another gap and another ranking of the magnetic orders.", "The ground state's moments on uranium are the spins alone, without the orbital moments that spin–orbit coupling brings. The real moments on uranium, and their order, may be quite different, or they may vanish.", "r²SCAN puts the filled 5f levels of uranium too high and the empty ones too low, so the real gap may be much wider than r²SCAN's, as it was by 1.5 to 2 eV in our tests of three dioxides.", "r²SCAN+rVV10 can choose the wrong magnetic order, or give one to a crystal that really has none."], "caution": "The crystal's structure or ground state is in some doubt; see the notes after the results.", "values": {"band_gap_eV": 0.54, "gap_type": "indirect", "least_direct_gap_eV": 0.72, "band_gap_with_spin_orbit_eV": null}, "structure": {"cell": {"a": 7.054, "b": 13.586, "c": 7.265, "beta": 113.97}, "sites": [["U", "4g", 0, 0.1552, 0], ["Te", "4i", 0.1369, 0, 0.3592], ["Te", "4i", 0.3686, 0, 0.1384], ["Cl", "8j", 0.2086, 0.2171, 0.7617]], "relaxed_in": "r²SCAN+rVV10", "starting_structure": "a calculated one from the Alexandria database"}, "ground_state": {"method": "r²SCAN+rVV10", "program": "dft", "energy_above_hull_meV_per_atom": 54, "band_gap_eV": 0.25, "band_gap_with_spin_orbit_eV": 0.24, "magnetic_order": "antiferromagnetic"}, "notes_on_the_results": {"notes": ["HSE06 with spin–orbit coupling isn't set up here for magnets. The change that the coupling makes in r²SCAN+rVV10 would leave a gap of 0.54 eV, but what it does to this partly filled shell there needn't hold in HSE06.", "The remaining notes are on the crystal's structure and ground state.", "Against the structure on which the magnetic orders were first compared, the lowest one's relaxation strains the crystal by up to 3.7% and shifts atoms by up to 0.09 Å."]}, "run_times": {"this_property": ["HSE06 single point with band energies, 3 runs (20 atoms, 12 k-points, spin-polarised): from 16 min (bands at 6 k-points) to 27 min (bands at 9 k-points) on 16 vCPUs (Intel Xeon), summing to 62 min.", "HSE06 single point with band energies (20 atoms, 12 k-points, bands at 6 k-points, spin-polarised): 12 min on 32 vCPUs (Intel Xeon).", "PBEsol+U single point, 2 runs (20 atoms, 4 k-points, spin-polarised): 25 to 45 s each on 4 vCPUs (Intel Xeon).", "PBEsol+U search for the lowest filling of the orbitals (20 atoms, 4 k-points, spin-polarised, light settings): 14 min on 4 vCPUs (Intel Xeon).", "Together these used 24 vCPU-hours."]}}